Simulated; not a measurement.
{"formula": "Pb2VOF6", "space_group": "C2/c", "property": "refractive index and optical absorption", "method": {"name": "r²SCAN+U by independent particles, moved to HSE06's gap, without excitons, local fields, phonons or spin–orbit coupling", "program": "dft", "known_error": "We have no test on magnets, and in our tests on 54 other crystals with direct gaps over 1.2 eV, it missed the refractive index measured below the gap by 3% on average."}, "notes": ["In a magnet one shift for all transitions is crude, and those within an ion's own shell, which colour many such crystals, are missing. If p, d or f levels of Pb form a band edge, spin–orbit coupling mixes them, which can brighten a weak or forbidden transition, though not one that parity forbids, and can shrink the spread between polarisations.", "The onsets share the error of HSE06's gap. In our tests on seven magnetic oxides of Ti or V, HSE06's gap was 0.9 to 2.2 eV wider than the measured one.", "Coordinates of k are in the reciprocal axes of the conventional cell.", "The remaining notes are on the crystal's structure and ground state.", "In our tests on five chlorides and bromides, the gap in r²SCAN with a U was up to 1.5 eV too narrow. We have tested no fluoride, whose gap may be several eV too narrow.", "r²SCAN+U can choose the wrong magnetic order, or give one to a crystal that really has none.", "A U can give moments to a compound with one d electron that really has none, as it does the metal SrVO₃, and VO₂, whose ions really pair."], "caution": "Some of these results are doubtful; see the notes after them.", "structure": {"cell": {"a": 5.668, "b": 15.915, "c": 13.057, "beta": 92.11}, "sites": [["Pb", "8f", 0.2048, 0.0134, 0.127], ["Pb", "8f", 0.2247, 0.328, 0.1416], ["V", "8f", 0.2127, 0.3266, 0.5902], ["O", "8f", 0.1521, 0.1007, 0.3438], ["F", "4e", 0, 0.419, 0.25], ["F", "4e", 0, 0.9181, 0.25], ["F", "8f", 0.0418, 0.2244, 0.4901], ["F", "8f", 0.1033, 0.333, 0.8704], ["F", "8f", 0.111, 0.3929, 0.472], ["F", "8f", 0.1208, 0.0575, 0.9524], ["F", "8f", 0.2449, 0.2689, 0.3222]], "relaxed_in": "r²SCAN+U (U = 1 eV on V)", "starting_structure": "a measured one from the Crystallography Open Database"}, "values": {"refractive_index_at_long_wavelengths": 1.78, "electronic_permittivity": 3.16, "refractive_index_at_589_nm": 1.8, "refractive_index_at_589_nm_by_polarisation": {"at 41° from c": 1.75, "at 43° from a": 1.83, "along b": 1.83}, "birefringence_at_long_wavelengths": 0.079, "birefringence_at_589_nm": 0.085, "abbe_number": 42, "onset_of_direct_absorption_at_1_per_μm_eV": 5.62, "onset_above_band_gap_eV": 1.66, "onset_of_direct_absorption_at_10_per_μm_eV": 5.86, "direct_absorption_at_589_nm_per_μm": 0, "efficiency_of_an_ideal_solar_cell_0.5_μm_thick_by_direct_absorption_percent": 0.0}, "ground_state": {"method": "r²SCAN+U", "program": "dft", "energy_above_hull_meV_per_atom": 0, "magnetic_order": "ferromagnetic", "kind_of_order_is_decided_in_this_method": false}, "notes_on_the_results": {"notes": ["Every transition is moved up by 1.72 eV, which makes the least direct gap 3.99 eV, as in HSE06. The band gap in HSE06 is 3.96 eV, and without phonons nothing is absorbed between the two.", "The transition across r²SCAN+U's least direct gap, at a point near k = (0.39, 0, −0.42), is forbidden or nearly so: its Kane energy 2|p|²/m is under 0.01 eV. The first transition at that point whose mean Kane energy is 1 eV or more lies 2.65 eV higher.", "Direct absorption that is under 1 per μm, but can still matter in a thick piece, begins at the least direct gap of 3.99 eV.", "Some polarisation reaches 1 per μm at 4.11 eV, but from 4.17 to 5.61 eV none does, and only at 5.68 eV do they all. The first polarisation lies at 26° from c and the last at 42° from a, 72° apart. In between, the strongest absorption falls back to 0.00 per μm, at 4.67 eV.", "Up to 11 eV, the mean ε₂, smoothed by 0.1 eV, has peaks of 0.86 at 6.0 eV and 5.3 at 10.0 eV.", "A weaker band lies below the main absorption, and the onset at 1 per μm may be either's.", "The remaining notes are on the crystal's structure and ground state.", "The magnetic order is undecided, since the lowest states are too close to rank with confidence.", "The gap depends on the order: in r²SCAN+U and on the same k-points, another state, with opposed spins and no net moment, has a gap that is 0.11 eV wider."]}, "run_times": {"this_property": ["HSE06 single point with band energies (40 atoms, 12 k-points, bands at 5 k-points, spin-polarised): 64 s on 32 vCPUs (AMD EPYC).", "r²SCAN+U single point with independent-particle optics (40 atoms, 80 k-points, 40-point k-mesh for the optics, 324 bands, k·p interpolation between the k-points, spin-polarised): 3.0 min on 16 vCPUs (AMD EPYC).", "r²SCAN+U single point with independent-particle optics (40 atoms, 80 k-points, 1 k-point for the optics, 78 empty bands, spin-polarised): 2.1 min on 16 vCPUs (AMD EPYC).", "Together these used 1.9 vCPU-hours."]}}